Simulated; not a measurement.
{"formula": "Ca2RuO4", "space_group": "P2_1/c", "property": "dilute substitutional solute", "of": {"solute": "Sc"}, "method": {"name": "r²SCAN supercell, relaxed in a fixed cell and corrected for its strain", "program": "dft", "known_error": "In pure non-magnetic metals, plain r²SCAN missed 22 measured heats of solution by 0.13 eV on average and up to 0.5, 32 changes of volume by 0.6 Å³ and up to 3.8, with transition metals' the worst, and 18 bindings with a vacancy by 0.07 eV and up to 0.2, and all three heats at saturation were 0.3 to 0.7 eV too high; no compound was checked; no magnet was checked in this functional."}, "notes": ["An element's sites are numbered in the order in which the structure lists them.", "The remaining notes are on the crystal's structure and ground state.", "Without a U, r²SCAN can turn an insulating oxide or halide with moments into a metal.", "r²SCAN can give a metal moments that are too large, or that the real one lacks, and can choose the wrong order."], "caution": "The crystal's structure or ground state is in some doubt; see the notes after the results.", "structure": {"cell": {"a": 6.587, "b": 5.392, "c": 5.359, "beta": 112.57}, "sites": [["Ca", "4e", 0.3018, 0.0145, 0.6794], ["Ru", "2a", 0, 0, 0], ["O", "4e", 0.04, 0.6962, 0.8229], ["O", "4e", 0.3313, 0.0541, 0.1442]], "relaxed_in": "r²SCAN", "starting_structure": "a calculated one from the Materials Project"}, "values": {"replaces": "Ru", "heat_of_solution_from_its_element_eV": -7.02, "chemical_potential_of_the_replaced_atom_for_that_heat_from_its_element_eV": -0.4, "heat_of_solution_at_saturation_eV": 0.31, "change_of_volume_Å3_per_solute_atom": 5.5}, "ground_state": {"method": "r²SCAN", "program": "dft", "energy_above_hull_meV_per_atom": 24, "magnetic_order": "ferromagnetic"}, "notes_on_the_results": {"notes": ["One atom of Sc took the place of one of Ru or Ca or O in a ferromagnetic supercell of 112 atoms that repeats every 8.5 Å, and the atoms were relaxed in the fixed cell. Each of eight unlike sites was calculated.", "Its heat of solution on Ru is −7.02 eV, counted from hcp Sc (space group P6_3/mmc, ferromagnetic in r²SCAN, unlike the real metal; the moments lower that metal by about 40 meV per Sc atom), so dissolving it gives off heat. By these energies the host lies above a mixture of other phases, and so can't grow in equilibrium. The conditions that those would set stand in for its growth, and of them the one that favours the solute most is taken, with a chemical potential, counted from the element at 0 K, of −0.40 eV for Ru, in equilibrium with solid CaO from the Materials Project, solid CaRuO₃ from the Materials Project and solid Ca₄Ru₂O₉ (structure by analogy). The heat would be −7.01 eV on Ru, −6.06 eV on Ca, −6.03 eV on Ca, −0.71 eV on O1, −0.68 eV on O1, 0.29 eV on O2 and 0.47 eV on O2, in the growth that favours each. So those differences needn't be site preferences. The Sc prefers the site of Ru to that of Ca by 0.96 eV where the host is grown poorest in Ru or Ca, and the site of Ru to that of Ca by 0.76 eV where it is poorest in O. At saturation the heat on Ru is 0.31 eV, with chemical potentials, counted from the elements at 0 K, of −6.93 eV for Sc and 0.00 eV for Ru, in equilibrium with solid CaRuO₃ from the Materials Project and solid Ca₂ScRuO₆ from Alexandria. That heat depends on how stable solid Ca₂ScRuO₆ really is, for which only a predicted structure was used. The higher the heat at saturation, the less dissolves. The host lies 24 meV per atom above its competing phases of other formulas, and is taken as level with them for the chemical potentials, which is a convention: setting them by the host and some of those phases could move a heat by many times that much.", "With the Sc on Ru, relaxing moves the nearest atoms: 6 O by 0.07 Å outwards on average. The Sc stays on the site, and as nearest neighbours has 6 O at 2.03 to 2.09 Å. By the cell's stress and the host's bulk modulus, each atom of Sc would swell the crystal by 5.5 Å³, or 44% of a mean atom's volume. The Sc has next to no moment. It changes the crystal's net moment by −1.00 μB.", "On Ru the Sc would change the volume by +5.6 Å³, and has 6 O at 2.04 to 2.09 Å. On Ca it would change the volume by −3.0 Å³, and has 5 O at 2.03 to 2.31 Å. On Ca it would change the volume by −2.7 Å³, and has 5 O at 2.04 to 2.32 Å.", "With the Sc on O1, a check fails. Of the 71 atoms over 5.1 Å away, it moves 4 by more than the 0.5 Å that is allowed. The largest such move is Ca's 0.59 Å, so the supercell may be too small for it, or the crystal unstable. With the Sc on O1, a check fails. Of the 71 atoms over 5.1 Å away, it moves 3 by more than the 0.5 Å that is allowed. The largest such move is Ca's 0.58 Å, so the supercell may be too small for it, or the crystal unstable. That bears only on a much dearer site's figure.", "No site between the atoms was calculated. Each cell was relaxed again after the Sc had been pushed 0.3 Å off its place, so that no symmetry could hold it. That gained no more than 0.02 eV. A lower form may still have been missed. Zero-point motion and the entropy of vibrations are left out.", "The remaining notes are on the crystal's structure and ground state.", "The crystal's relaxation began in space group Cmce with 14 atoms in the primitive cell, and didn't keep that symmetry.", "The gap depends on the magnetic order: on the k-points of the final runs in r²SCAN, an order with opposed spins at +6.4 meV per Ru has a gap of about 0.6 eV, where the given order has none.", "The ground state leaves out spin–orbit coupling, which is strong on Ru, and can change or remove the moments, and with them the order and any gap."]}, "run_times": {"this_property": ["Choice of a supercell, 2 runs: 1 to 2 s each on 16 vCPUs.", "r²SCAN single point (56 atoms, 210 k-points, spin-polarised): 16 s on one H100 GPU.", "r²SCAN single point, 20 runs (spin-polarised): from 87 s (112 atoms, 12 k-points) to 11 min (112 atoms, 105 k-points) on 16 vCPUs, summing to 73 min.", "r²SCAN single point, 6 runs (112 atoms, 105 k-points, spin-polarised): 7.7 to 11 min each on 32 vCPUs (AMD EPYC), summing to 59 min.", "r²SCAN relaxation in a fixed cell, 24 runs (112 atoms, 12 k-points, spin-polarised): from 2.1 min (6 steps) to 15 min (27 steps) on 16 vCPUs (AMD EPYC), summing to 2.2 h.", "Together these used 86 vCPU-hours and 16 s of an H100.", "Its runs, timed or not, include those on the perfect crystal, but not any shared ones behind its elements' energies and its competing phases."]}}